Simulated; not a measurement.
{"formula": "HfZrAu4", "space_group": "P4/mmm", "property": "surface energy and work function", "of": {"face": "(1 0 0)", "termination": "half a plane of HfAu2, with ZrAu2 at 1.78 Å beneath it as cut"}, "method": {"name": "r²SCAN on a slab", "program": "dft", "known_error": "In our r²SCAN tests on four faces of Fe and Ni, work functions were 0.25 to 1.0 eV too low, and Fe's mean surface energy matched measurement; other magnets' are untested."}, "notes": ["The slab was started in the crystal's magnetic order, and no other was tried at the face.", "The surface stress is rough: in our test on one face of a metal, it went from 0.8 to 1.9 N/m with the mesh and the thickness.", "The cut leaves half of one plane on each side, and a face that ends in a whole plane can have very different values.", "The slab is bare and stoichiometric. A learned potential (PET-OMat) chose its cut and starting positions, from which r²SCAN relaxed it. A reconstruction may have been missed, and no other thickness was tried.", "The values leave out spin–orbit coupling."], "caution": "The crystal's structure or ground state is in some doubt; see the notes after the results.", "values": {"surface_energy_J_per_m2": 1.71, "work_function_eV": 4.29, "tensile_surface_stress_averaged_over_directions_N_per_m": 1.7, "outer_atoms_move_out_from_slab_middle_A": {"Hf": -0.51, "Au": -0.24}}, "structure": {"cell": {"a": 3.563, "c": 8.772}, "sites": [["Hf", "1a", 0, 0, 0], ["Zr", "1d", 0.5, 0.5, 0.5], ["Au", "2g", 0, 0, 0.3297], ["Au", "2h", 0.5, 0.5, 0.1653]], "relaxed_in": "r²SCAN", "starting_structure": "a calculated one from the Alexandria database", "slab": {"atoms": 36, "thickness_A": 10.7, "surface_cell": {"a": 7.13, "b": 8.77, "gamma": 90.0}}}, "ground_state": {"method": "r²SCAN", "program": "dft", "energy_above_hull_meV_per_atom": 0, "magnetic_order": "ferromagnetic", "kind_of_order_is_decided_in_this_method": false}, "notes_on_the_results": {"notes": ["The cut breaks 12.8 Au–Au (2.90 Å), 12.8 Hf–Au (2.91 Å), 12.8 Zr–Au (2.93 Å), 6.4 Hf–Hf (3.56 Å) and 3.2 Zr–Zr (3.56 Å) bonds per nm², for the two new faces together.", "Another cut of this face gives 1.88 J/m², as the mean of its two sides.", "Another cut of this face gives 1.69 J/m².", "The remaining notes are on the crystal's structure and ground state.", "The magnetic order is undecided, since the lowest states are too close to rank with confidence. DFT often gives a metal weak moments that the real one lacks, so this one's may not be real."]}, "run_times": {"this_property": ["The learned potential PET-OMat, first guess at the structure, which DFT may not use (6 atoms): 10 s on 4 vCPUs (AMD EPYC).", "The learned potential PET-OMat, screening and relaxations of candidate slabs, 3 runs (at most 96 atoms): from 24 s (1 face) to 2.7 min (14 faces) on 16 vCPUs (AMD EPYC), summing to 4.0 min.", "r²SCAN relaxation in a fixed cell, 6 runs (spin-polarised, cell with vacuum): from 44 s (12 atoms, 121 k-points, 4 steps) to 7.5 min (36 atoms, 30 k-points, 10 steps) on 16 vCPUs, summing to 18 min.", "r²SCAN single point, 9 runs (spin-polarised): from 36 s (6 atoms, 2,048 k-points) to 4.7 min (36 atoms, 56 k-points, cell with vacuum) on 16 vCPUs, summing to 20 min.", "r²SCAN single point (6 atoms, 2,002 k-points): 1.7 min on 4 vCPUs (Intel Xeon).", "Together these used 12 vCPU-hours.", "These runs were for 5 cuts of its faces together."]}}